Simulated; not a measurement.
{"formula": "Na3Mg(CO3)(PO4)", "space_group": "P2_1/m", "property": "refractive index and optical absorption", "method": {"name": "r²SCAN by independent particles, moved to HSE06's gap, without excitons, local fields, phonons or spin–orbit coupling", "program": "dft", "known_error": "In our tests on 54 crystals with direct gaps over 1.2 eV, it missed the refractive index measured below the gap by 3% on average, while Abbe numbers were about a quarter too high, and absorption near the edge was often only half the measured."}, "notes": ["The onsets share the error of HSE06's gap. In our tests on 19 crystals other than halides to which it gave over 6 eV, HSE06 missed the measured gap, mostly an edge of absorption, by 0.65 eV on average, and was usually too narrow.", "The remaining notes are on the crystal's structure and ground state.", "The gap in r²SCAN is typically 20 to 30% too narrow, by our tests."], "caution": "The crystal's structure or ground state is in some doubt; see the notes after the results.", "values": {"refractive_index_at_long_wavelengths": 1.53, "electronic_permittivity": 2.36, "refractive_index_at_589_nm": 1.55, "refractive_index_at_589_nm_by_polarisation": {"along b": 1.5, "nearly perpendicular to the bc plane": 1.57, "at 8° from c": 1.57}, "birefringence_at_long_wavelengths": 0.071, "birefringence_at_589_nm": 0.075, "abbe_number": 74, "onset_of_direct_absorption_at_1_per_μm_eV": 7.62, "onset_above_band_gap_eV": 1.1, "onset_of_direct_absorption_at_10_per_μm_eV": 8.25, "direct_absorption_at_589_nm_per_μm": 0, "efficiency_of_an_ideal_solar_cell_0.5_μm_thick_by_direct_absorption_percent": 0.0}, "measured": ["Measured: refractive index 1.525 (bradleyite, at 589 nm).", "Measured: refractive index 1.546 (bradleyite, single crystal, at 589 nm)."], "structure": {"cell": {"a": 5.126, "b": 6.606, "c": 8.805, "beta": 90.31}, "sites": [["Na", "2e", 0.2367, 0.25, 0.0815], ["Na", "4f", 0.2517, 0.505, 0.7349], ["Mg", "2e", 0.7834, 0.25, 0.6467], ["C", "2e", 0.7313, 0.25, 0.936], ["P", "2e", 0.2939, 0.25, 0.415], ["O", "2e", 0.1503, 0.25, 0.5674], ["O", "2e", 0.5268, 0.25, 0.8499], ["O", "2e", 0.5914, 0.25, 0.4467], ["O", "2e", 0.7104, 0.25, 0.0812], ["O", "2e", 0.9576, 0.25, 0.8728], ["O", "4f", 0.2231, 0.0623, 0.3189]], "relaxed_in": "r²SCAN", "starting_structure": "a calculated one from the Materials Project"}, "ground_state": {"method": "r²SCAN", "program": "dft", "energy_above_hull_meV_per_atom": 0, "magnetic_order": "none"}, "notes_on_the_results": {"notes": ["Every transition is moved up by 1.16 eV, which makes the least direct gap 6.53 eV, as in HSE06. That is also its band gap, to within 0.02 eV.", "The transition across r²SCAN's least direct gap, at Γ, is forbidden or nearly so: its Kane energy 2|p|²/m is under 0.01 eV. The first transition at that point whose mean Kane energy is 1 eV or more lies 1.26 eV higher.", "Direct absorption that is under 1 per μm, but can still matter in a thick piece, begins at the least direct gap of 6.53 eV.", "Some polarisation reaches 1 per μm at 7.47 eV, and at 7.74 eV all of them do, a spread of 0.27 eV. The first polarisation lies at 30° from c and the last along b, 90° apart.", "Up to 14 eV, the mean ε₂, smoothed, has peaks of 2.9 at 9.1 eV and 2.1 at 11.8 eV.", "The remaining notes are on the crystal's structure and ground state.", "Learned potentials relaxed some other structures of this formula and put them higher, and DFT didn't calculate them, so one may still be lower."]}, "run_times": {"this_property": ["HSE06 single point with band energies (26 atoms, 24 k-points, bands at 6 k-points): 47 s on 16 vCPUs (AMD EPYC).", "r²SCAN single point with independent-particle optics, 2 runs (26 atoms, 72 k-points): 12 s (1 k-point for the optics, 46 empty bands) and 2.4 min (69 empty bands) on 16 vCPUs (AMD EPYC).", "Together these used 54 vCPU-minutes."]}}